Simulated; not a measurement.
{"formula": "TlCr5Se8", "space_group": "C2/m", "property": "relaxed structure and ground state", "method": {"name": "revPBE+D3", "program": "dft", "in_general": "The crystal is relaxed with density functional theory in a plane-wave PAW code, using revPBE+D3, with spin. That is revPBE, a GGA functional, with the D3(BJ) correction for dispersion forces. DFT starts from a learned potential's guess (PET-MAD or PET-OMat) where that lies near the starting structure, and from the starting structure too where the guess goes far. A few collinear magnetic orders are tried wherever a moment survives, and the relaxation keeps the starting symmetry unless such an order lowers it. All this is at 0 K, for perfectly ordered crystals, without zero-point energy, spin–orbit coupling or a Hubbard U.", "caveats": ["Spin–orbit coupling, which is left out, may narrow or close this gap. In our tests on 202 insulators with thallium, pooled over methods from PBE and r²SCAN to hybrids and G₀W₀, it took 0.15 eV off the gap in the median, and up to 1.0."]}, "caution": "Some of these results are doubtful; see the notes after them.", "structure": {"cell": {"a": 18.302, "b": 3.652, "c": 9.044, "beta": 103.92}, "sites": [["Tl", "2a", 0, 0, 0], ["Cr", "2d", 0, 0.5, 0.5], ["Cr", "4i", 0.1569, 0, 0.4822], ["Cr", "4i", 0.2054, 0, 0.8323], ["Se", "4i", 0.0713, 0, 0.663], ["Se", "4i", 0.2589, 0, 0.3394], ["Se", "4i", 0.3306, 0, 0.0108], ["Se", "4i", 0.4115, 0, 0.6734]], "relaxed_in": "revPBE+D3", "starting_structure": "a measured one from the Crystallography Open Database", "before_relaxation": {"space_group": "C2/m", "cell": {"a": 18.699, "b": 3.594, "c": 8.942, "beta": 104.7}, "sites": [["Tl", "2a", 0, 0, 0], ["Cr", "2d", 0, 0.5, 0.5], ["Cr", "4i", 0.1571, 0, 0.4819], ["Cr", "4i", 0.2046, 0, 0.8336], ["Se", "4i", 0.0738, 0, 0.6613], ["Se", "4i", 0.2604, 0, 0.3425], ["Se", "4i", 0.3319, 0, 0.007], ["Se", "4i", 0.415, 0, 0.6789]]}}, "values": {"volume_Å3_per_atom": 20.96, "density_g_per_cm3": 6.2, "formation_energy_eV_per_atom": -0.7, "band_gap_eV": 0.2, "least_direct_gap_eV": 0.58, "magnetic_order": "antiferromagnetic", "net_spin_moment_μB_per_formula_unit": 0.0, "largest_atomic_spin_moment_μB": 2.74}, "measured": ["Measured at an unlisted temperature: a = 18.699 Å, b = 3.594 Å, c = 8.942 Å and β = 104.70° (Klepp and Boller, Journal of Solid State Chemistry 48, 388, 1983; COD 1536714). The relaxed volume is 0.9% larger. In the measured cell, the relaxed fractional coordinates put every atom within 0.08 Å of its measured place."], "notes_on_the_results": {"notes": ["Relaxed TlCr₅Se₈: space group C2/m, 14 atoms in the primitive cell, 20.96 Å³ per atom, 6.20 g/cm³", "Neighbours: Tl has 10 Se (4 at 3.52, 2 at 3.59 and 4 at 3.62 Å) and 2 Tl at 3.65 Å. Cr1 has 6 Se at 2.51 Å [CrSe₆ octahedron, angles 86 to 94°]. Cr2 and Cr3 have 6 Se at 2.46 to 2.67 Å and 1 Cr at 3.08 Å [CrSe₆ octahedron, angles 85 to 96°]. Se1 has 4 Cr (2 at 2.51, 1 at 2.52 and 1 at 2.56 Å) and 1 Tl at 3.59 Å. Se2 has 5 Cr (1 at 2.51, 2 at 2.58 and 2 at 2.67 Å). Se3 and Se4 have 3 Cr at 2.46 to 2.51 Å and 2 Tl at 3.52 to 3.62 Å.", "Formation energy: −0.700 eV per atom, from hcp Tl (space group P6_3/mmc), antiferromagnetic bcc Cr (space group Im-3m) and trigonal Se (space group P3_121).", "D3's coefficients for Cr aren't steady in this crystal. As its lengths go from 85% to 102%, their change moves D3's energy by 297 meV per atom, by the program s-dftd3. In our tests of HSE06+D3, crystals in which it moved by over 8 meV per atom typically came out 2% larger in volume than in r²SCAN+rVV10, and others 3% smaller. So this cell and its energy may be false.", "Magnetism: undecided, since the lowest states are too close to rank with confidence. One has a net moment of 9.0 μB per formula unit, and the results here are for another, which is antiferromagnetic, with no net moment. Spins are opposed in all of the Cr2–Cr3 pairs at 3.08 Å and in all of the Cr1–Cr2 pairs at 3.44 Å. The moments within atomic spheres, whose radii are about 0.4 of each atom's shortest bond and so grow with it, are Cr1 ±2.61, Cr2 ±2.63, Cr3 ±2.74, Se3 ±0.10, Se4 ±0.03 μB.", "This is the lowest state found from 33 collinear starts. On the structure relaxed from parallel spins, rougher runs with fewer k-points give the states these energies in meV per Cr, by the share of pairs that are opposed: this order (all of Cr2–Cr3 at 3.11 Å, all of Cr1–Cr2 at 3.50 Å, none of Cr1–Cr3 at 4.59 Å and all of Cr2–Cr3 at 4.79 Å), −6.7; half of Cr2–Cr3 at 3.11 Å, half of Cr1–Cr2 at 3.50 Å, none of Cr1–Cr3 at 4.59 Å and half of Cr2–Cr3 at 4.79 Å, −5.3; all of Cr2–Cr3 at 3.11 Å, none of Cr1–Cr2 at 3.50 Å, all of Cr1–Cr3 at 4.59 Å and all of Cr2–Cr3 at 4.79 Å, −5.0; parallel, 0. With each relaxed and with the full k-points, this state lies 17.6 meV per Cr below parallel spins. The list leaves out further states, from −3.5 up.", "This order ends lower than in the list, after a relaxation that strains the crystal by up to 1.1% and shifts atoms by up to 0.07 Å.", "Band gap (revPBE+D3): 0.20 eV, indirect. The least direct gap is 0.58 eV. That is in the zone of the magnetic cell, which is twice as large as the crystal's primitive cell and folds its bands. Spin–orbit coupling, which is left out, may narrow or close this gap. In our tests on 202 insulators with thallium, pooled over methods from PBE and r²SCAN to hybrids and G₀W₀, it took 0.15 eV off the gap in the median, and up to 1.0."], "on_the_method": {"caveats": ["D3's coefficients for Cr aren't steady in this crystal. As its lengths go from 85% to 102%, their change moves D3's energy by 297 meV per atom, by the program s-dftd3. In our tests of HSE06+D3, crystals in which it moved by over 8 meV per atom typically came out 2% larger in volume than in r²SCAN+rVV10, and others 3% smaller. So this cell and its energy may be false.", "D3's coefficients change steeply with this crystal's size, which may have given it a false cell, energy, modulus or magnetic order."]}}, "run_times": {"this_calculation": ["revPBE+D3 single point, 2 runs (14 atoms): 12 s (120 k-points, light settings) and 16 s (40 k-points, spin-polarised) on 4 vCPUs.", "revPBE+D3 single point, 34 runs (spin-polarised, light settings): from 6 s (14 atoms, 120 k-points) to 39 s (56 atoms, 36 k-points) on 16 vCPUs, summing to 9.6 min.", "revPBE+D3 relaxation, 17 runs (spin-polarised): from 17 s (14 atoms, 80 k-points, 7 steps) to 2.1 min (14 atoms, 480 k-points, 2 steps) on 16 vCPUs, summing to 13 min.", "revPBE+D3 single point with band energies, 2 runs (28 atoms, 240 k-points, spin-polarised): 61 s (bands at 35 k-points) and 99 s (bands at 99 k-points) on 16 vCPUs (AMD EPYC).", "s-dftd3, D3 dispersion energies at several volumes (14 atoms): 1 s on 4 vCPUs (AMD EPYC).", "Together these used 6.8 vCPU-hours."]}}